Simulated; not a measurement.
{"series": "A free film of ZrO2 with faces that come from the fluorite cube's {100}, 6 layers of cations thick, at its crystal's own lattice, with 2 × (O added as a peroxide) on each face of the cell", "what_changes": "the phase and its face", "about": "These values are gathered from the members' own records, and the series may have further members that aren't given here. A pair of members is compared in the methods that have both. The methods disagree on it if two put it in opposite orders, each by more than any stated margin, and it's otherwise too close to tell if one is within that margin. Signs are counted likewise. A percentage is null where the mean size is within the margin. Agreement between methods doesn't show that they're right.", "quantities": [{"quantity": "the mean surface energy of its two faces, against free O2 at 0 K, in J/m²", "methods_and_checks": ["Single points, in VASP unless another code is named, on r²SCAN+rVV10 structures that the learned potential PET-MAD searched, at 0 K with static nuclei. One-shot HSE06 is HSE06's energy and levels on r²SCAN+rVV10's orbitals, without self-consistency. It hasn't been checked against measurements. A search with twice the effort, from another seed, found a lower form, by over 0.02 J/m², in 3 of 34 films with an ending or moved ions that keep their phase. The largest gain was 0.09 J/m², or 8% of their mean surface energy. The records give the forms so found, but a film with no such start may have missed as much."], "members": [{"member": "antipolar orthorhombic (Pbca), (100)", "note": "The bare film that its change counts from is only metastable, 0.33 J/m² over one that has left the phase, in r²SCAN+rVV10.", "r²SCAN+rVV10": 2.226, "r²SCAN": 2.094, "PBEsol": 1.783, "LDA": 1.681, "one-shot HSE06": 2.094, "HSE06": 2.079}, {"member": "monoclinic (P2₁/c), (001)", "r²SCAN+rVV10": 2.097, "r²SCAN": 1.972, "PBEsol": 1.722, "LDA": 1.664, "one-shot HSE06": 1.993, "HSE06": 1.977}, {"member": "monoclinic (P2₁/c), (010)", "r²SCAN+rVV10": 1.52, "r²SCAN": 1.451, "PBEsol": 1.193, "LDA": 1.052, "one-shot HSE06": 1.548, "HSE06": 1.535}, {"member": "monoclinic (P2₁/c), (100)", "r²SCAN+rVV10": 2.204, "r²SCAN": 2.088, "PBEsol": 1.796, "LDA": 1.709, "one-shot HSE06": 2.108, "HSE06": 2.093}, {"member": "polar orthorhombic (Pca2₁), (001)", "note": "It has left its phase, as it was cut."}, {"member": "polar orthorhombic (Pca2₁), (010)", "note": "The bare film that its change counts from is only metastable, 0.37 J/m² over one that has left the phase, in r²SCAN+rVV10.", "r²SCAN+rVV10": 2.187, "r²SCAN": 2.063, "PBEsol": 1.752, "LDA": 1.646, "one-shot HSE06": 2.068, "HSE06": 2.054}, {"member": "polar orthorhombic (Pca2₁), (100)", "note": "The bare film that its change counts from is only metastable, 0.03 J/m² over one that has left the phase, in r²SCAN+rVV10.", "r²SCAN+rVV10": 2.142, "r²SCAN": 2.012, "PBEsol": 1.724, "LDA": 1.63, "one-shot HSE06": 2.021, "HSE06": 2.006}, {"member": "tetragonal (P4₂/nmc), (001)", "note": "The bare film that its change counts from is only metastable, 0.03 J/m² over one that has left the phase, in r²SCAN+rVV10.", "r²SCAN+rVV10": 2.015, "r²SCAN": 1.919, "PBEsol": 1.626, "LDA": 1.453, "one-shot HSE06": 1.994, "HSE06": 1.979}, {"member": "tetragonal (P4₂/nmc), (110)", "note": "A film that we count as having left this phase is 0.06 J/m² lower in r²SCAN+rVV10. The bare film that its change counts from is only metastable, 0.54 J/m² over one that has left the phase, in r²SCAN+rVV10.", "r²SCAN+rVV10": 1.946, "r²SCAN": 1.858, "PBEsol": 1.652, "LDA": 1.52, "one-shot HSE06": 2.001, "HSE06": 1.983}], "agreement": {"margin": 0.02, "all methods": {"on_each_member's_sign": {"agree": 8, "disagree": 0}, "on_each_pair's_order": {"agree": 18, "disagree": 3, "too_close_to_tell": 7}}, "r²SCAN against r²SCAN+rVV10": {"on_each_member's_sign": {"agree": 8, "disagree": 0}, "on_each_pair's_order": {"agree": 26, "disagree": 0, "too_close_to_tell": 2}, "mean_difference": -0.11, "mean_absolute_difference_as_percent_of_the_mean_size": 5.4, "mean_absolute_difference_in_changes_between_members_as_percent_of_their_mean_size": 11.0}, "PBEsol against r²SCAN+rVV10": {"on_each_member's_sign": {"agree": 8, "disagree": 0}, "on_each_pair's_order": {"agree": 24, "disagree": 1, "too_close_to_tell": 3}, "mean_difference": -0.386, "mean_absolute_difference_as_percent_of_the_mean_size": 18.9, "mean_absolute_difference_in_changes_between_members_as_percent_of_their_mean_size": 25.5}, "LDA against r²SCAN+rVV10": {"on_each_member's_sign": {"agree": 8, "disagree": 0}, "on_each_pair's_order": {"agree": 21, "disagree": 3, "too_close_to_tell": 4}, "mean_difference": -0.498, "mean_absolute_difference_as_percent_of_the_mean_size": 24.4, "mean_absolute_difference_in_changes_between_members_as_percent_of_their_mean_size": 25.7}, "one-shot HSE06 against r²SCAN+rVV10": {"on_each_member's_sign": {"agree": 8, "disagree": 0}, "on_each_pair's_order": {"agree": 22, "disagree": 0, "too_close_to_tell": 6}, "mean_difference": -0.0638, "mean_absolute_difference_as_percent_of_the_mean_size": 4.1, "mean_absolute_difference_in_changes_between_members_as_percent_of_their_mean_size": 34.7}, "HSE06 against r²SCAN+rVV10": {"on_each_member's_sign": {"agree": 8, "disagree": 0}, "on_each_pair's_order": {"agree": 23, "disagree": 0, "too_close_to_tell": 5}, "mean_difference": -0.0789, "mean_absolute_difference_as_percent_of_the_mean_size": 4.5, "mean_absolute_difference_in_changes_between_members_as_percent_of_their_mean_size": 34.5}}}, {"quantity": "the film's energy over the compound's usual crystal, against free O2 at 0 K, in meV per cation", "methods_and_checks": ["Single points, in VASP unless another code is named, on r²SCAN+rVV10 structures that the learned potential PET-MAD searched, at 0 K with static nuclei. One-shot HSE06 is HSE06's energy and levels on r²SCAN+rVV10's orbitals, without self-consistency. It hasn't been checked against measurements. A search with twice the effort, from another seed, found a lower form, by over 0.02 J/m², in 3 of 34 films with an ending or moved ions that keep their phase. The largest gain was 0.09 J/m², or 8% of their mean surface energy. The records give the forms so found, but a film with no such start may have missed as much."], "members": [{"member": "antipolar orthorhombic (Pbca), (100)", "note": "The bare film that its change counts from is only metastable, 0.33 J/m² over one that has left the phase, in r²SCAN+rVV10.", "r²SCAN+rVV10": 640.7, "r²SCAN": 622.8, "PBEsol": 537.5, "LDA": 494.5, "one-shot HSE06": 637.3, "HSE06": 633.8}, {"member": "monoclinic (P2₁/c), (001)", "r²SCAN+rVV10": 585.7, "r²SCAN": 550.6, "PBEsol": 480.9, "LDA": 464.8, "one-shot HSE06": 556.5, "HSE06": 552.1}, {"member": "monoclinic (P2₁/c), (010)", "r²SCAN+rVV10": 423.7, "r²SCAN": 404.5, "PBEsol": 332.6, "LDA": 293.2, "one-shot HSE06": 431.7, "HSE06": 427.8}, {"member": "monoclinic (P2₁/c), (100)", "r²SCAN+rVV10": 634.8, "r²SCAN": 601.5, "PBEsol": 517.4, "LDA": 492.2, "one-shot HSE06": 607.3, "HSE06": 602.9}, {"member": "polar orthorhombic (Pca2₁), (001)", "note": "It has left its phase, as it was cut.", "r²SCAN+rVV10": 588.0, "r²SCAN": 554.1, "PBEsol": 484.5, "LDA": 466.1, "one-shot HSE06": 559.8, "HSE06": 555.5}, {"member": "polar orthorhombic (Pca2₁), (010)", "note": "The bare film that its change counts from is only metastable, 0.37 J/m² over one that has left the phase, in r²SCAN+rVV10.", "r²SCAN+rVV10": 644.7, "r²SCAN": 625.3, "PBEsol": 540.8, "LDA": 499.3, "one-shot HSE06": 639.2, "HSE06": 635.5}, {"member": "polar orthorhombic (Pca2₁), (100)", "note": "The bare film that its change counts from is only metastable, 0.03 J/m² over one that has left the phase, in r²SCAN+rVV10.", "r²SCAN+rVV10": 608.3, "r²SCAN": 588.7, "PBEsol": 513.8, "LDA": 476.4, "one-shot HSE06": 603.6, "HSE06": 599.8}, {"member": "tetragonal (P4₂/nmc), (001)", "note": "The bare film that its change counts from is only metastable, 0.03 J/m² over one that has left the phase, in r²SCAN+rVV10.", "r²SCAN+rVV10": 602.6, "r²SCAN": 595.7, "PBEsol": 515.8, "LDA": 445.3, "one-shot HSE06": 632.7, "HSE06": 627.5}, {"member": "tetragonal (P4₂/nmc), (110)", "note": "A film that we count as having left this phase is 0.06 J/m² lower in r²SCAN+rVV10. The bare film that its change counts from is only metastable, 0.54 J/m² over one that has left the phase, in r²SCAN+rVV10.", "r²SCAN+rVV10": 596.4, "r²SCAN": 591.0, "PBEsol": 533.2, "LDA": 473.0, "one-shot HSE06": 647.3, "HSE06": 641.1}], "agreement": {"margin": 3.0, "all methods": {"on_each_member's_sign": {"agree": 9, "disagree": 0}, "on_each_pair's_order": {"agree": 24, "disagree": 9, "too_close_to_tell": 3}}, "r²SCAN against r²SCAN+rVV10": {"on_each_member's_sign": {"agree": 9, "disagree": 0}, "on_each_pair's_order": {"agree": 32, "disagree": 1, "too_close_to_tell": 3}, "mean_difference": -21.2, "mean_absolute_difference_as_percent_of_the_mean_size": 3.6, "mean_absolute_difference_in_changes_between_members_as_percent_of_their_mean_size": 20.0}, "PBEsol against r²SCAN+rVV10": {"on_each_member's_sign": {"agree": 9, "disagree": 0}, "on_each_pair's_order": {"agree": 30, "disagree": 3, "too_close_to_tell": 3}, "mean_difference": -96.5, "mean_absolute_difference_as_percent_of_the_mean_size": 16.3, "mean_absolute_difference_in_changes_between_members_as_percent_of_their_mean_size": 26.5}, "LDA against r²SCAN+rVV10": {"on_each_member's_sign": {"agree": 9, "disagree": 0}, "on_each_pair's_order": {"agree": 31, "disagree": 3, "too_close_to_tell": 2}, "mean_difference": -136.0, "mean_absolute_difference_as_percent_of_the_mean_size": 22.9, "mean_absolute_difference_in_changes_between_members_as_percent_of_their_mean_size": 23.8}, "one-shot HSE06 against r²SCAN+rVV10": {"on_each_member's_sign": {"agree": 9, "disagree": 0}, "on_each_pair's_order": {"agree": 27, "disagree": 7, "too_close_to_tell": 2}, "mean_difference": -1.06, "mean_absolute_difference_as_percent_of_the_mean_size": 3.5, "mean_absolute_difference_in_changes_between_members_as_percent_of_their_mean_size": 49.2}, "HSE06 against r²SCAN+rVV10": {"on_each_member's_sign": {"agree": 9, "disagree": 0}, "on_each_pair's_order": {"agree": 27, "disagree": 7, "too_close_to_tell": 2}, "mean_difference": -5.43, "mean_absolute_difference_as_percent_of_the_mean_size": 3.7, "mean_absolute_difference_in_changes_between_members_as_percent_of_their_mean_size": 48.5}}}, {"quantity": "the film's gap, in eV", "methods_and_checks": ["Single points, in VASP unless another code is named, on r²SCAN+rVV10 structures that the learned potential PET-MAD searched, at 0 K with static nuclei. One-shot HSE06 is HSE06's energy and levels on r²SCAN+rVV10's orbitals, without self-consistency. The crystals' ionisation energies in HSE06, one-shot or self-consistent, against 9 from photoemission on oxides and GaN: 7% off on average (our mark is 10%), and 3 are too large in size; the changes between them are 71% off (mark 50%), and 24 of 27 go the right way. This missed our marks. A search with twice the effort, from another seed, found a lower form, by over 0.02 J/m², in 3 of 34 films with an ending or moved ions that keep their phase. The largest gain was 0.09 J/m², or 8% of their mean surface energy. The records give the forms so found, but a film with no such start may have missed as much. One-shot gaps are wider than self-consistent ones by 10% in TiO2, 32% in CeO2, and within 5% of them in our other compounds that had both."], "members": [{"member": "antipolar orthorhombic (Pbca), (100)", "note": "The bare film that its change counts from is only metastable, 0.33 J/m² over one that has left the phase, in r²SCAN+rVV10.", "r²SCAN+rVV10": 2.92, "one-shot HSE06": 4.16, "HSE06": 3.95}, {"member": "monoclinic (P2₁/c), (001)", "r²SCAN+rVV10": 3.16, "one-shot HSE06": 4.49, "HSE06": 4.33}, {"member": "monoclinic (P2₁/c), (010)", "r²SCAN+rVV10": 3.49, "one-shot HSE06": 4.85, "HSE06": 4.72}, {"member": "monoclinic (P2₁/c), (100)", "r²SCAN+rVV10": 3.07, "one-shot HSE06": 4.32, "HSE06": 4.12}, {"member": "polar orthorhombic (Pca2₁), (001)", "note": "It has left its phase, as it was cut.", "r²SCAN+rVV10": 3.28, "one-shot HSE06": 4.61, "HSE06": 4.45}, {"member": "polar orthorhombic (Pca2₁), (010)", "note": "The bare film that its change counts from is only metastable, 0.37 J/m² over one that has left the phase, in r²SCAN+rVV10.", "r²SCAN+rVV10": 3.08, "one-shot HSE06": 4.33, "HSE06": 4.13}, {"member": "polar orthorhombic (Pca2₁), (100)", "note": "The bare film that its change counts from is only metastable, 0.03 J/m² over one that has left the phase, in r²SCAN+rVV10.", "r²SCAN+rVV10": 3.37, "one-shot HSE06": 4.71, "HSE06": 4.54}, {"member": "tetragonal (P4₂/nmc), (001)", "note": "The bare film that its change counts from is only metastable, 0.03 J/m² over one that has left the phase, in r²SCAN+rVV10.", "r²SCAN+rVV10": 3.0, "one-shot HSE06": 4.4, "HSE06": 4.24}, {"member": "tetragonal (P4₂/nmc), (110)", "note": "A film that we count as having left this phase is 0.06 J/m² lower in r²SCAN+rVV10. The bare film that its change counts from is only metastable, 0.54 J/m² over one that has left the phase, in r²SCAN+rVV10.", "r²SCAN+rVV10": 3.21, "one-shot HSE06": 4.68, "HSE06": 4.53}], "agreement": {"margin": 0.05, "all methods": {"on_each_member's_sign": {"agree": 9, "disagree": 0}, "on_each_pair's_order": {"agree": 30, "disagree": 3, "too_close_to_tell": 3}}, "one-shot HSE06 against r²SCAN+rVV10": {"on_each_member's_sign": {"agree": 9, "disagree": 0}, "on_each_pair's_order": {"agree": 30, "disagree": 3, "too_close_to_tell": 3}, "mean_difference": 1.33, "mean_absolute_difference_as_percent_of_the_mean_size": 41.9, "mean_absolute_difference_in_changes_between_members_as_percent_of_their_mean_size": 40.6}, "HSE06 against r²SCAN+rVV10": {"on_each_member's_sign": {"agree": 9, "disagree": 0}, "on_each_pair's_order": {"agree": 30, "disagree": 3, "too_close_to_tell": 3}, "mean_difference": 1.16, "mean_absolute_difference_as_percent_of_the_mean_size": 36.5, "mean_absolute_difference_in_changes_between_members_as_percent_of_their_mean_size": 53.0}}}, {"quantity": "the crystal's ionisation energy through the film's faces, as their mean, in eV", "methods_and_checks": ["Single points, in VASP unless another code is named, on r²SCAN+rVV10 structures that the learned potential PET-MAD searched, at 0 K with static nuclei. One-shot HSE06 is HSE06's energy and levels on r²SCAN+rVV10's orbitals, without self-consistency. The crystals' ionisation energies in HSE06, one-shot or self-consistent, against 9 from photoemission on oxides and GaN: 7% off on average (our mark is 10%), and 3 are too large in size; the changes between them are 71% off (mark 50%), and 24 of 27 go the right way. This missed our marks. A search with twice the effort, from another seed, found a lower form, by over 0.02 J/m², in 3 of 34 films with an ending or moved ions that keep their phase. The largest gain was 0.09 J/m², or 8% of their mean surface energy. The records give the forms so found, but a film with no such start may have missed as much. One-shot gaps are wider than self-consistent ones by 10% in TiO2, 32% in CeO2, and within 5% of them in our other compounds that had both."], "members": [{"member": "antipolar orthorhombic (Pbca), (100)", "note": "The bare film that its change counts from is only metastable, 0.33 J/m² over one that has left the phase, in r²SCAN+rVV10.", "r²SCAN+rVV10": 9.43, "one-shot HSE06": 10.19, "HSE06": 10.36}, {"member": "monoclinic (P2₁/c), (001)", "r²SCAN+rVV10": 8.81, "one-shot HSE06": 9.54, "HSE06": 9.64}, {"member": "monoclinic (P2₁/c), (010)", "r²SCAN+rVV10": 8.21, "one-shot HSE06": 8.94, "HSE06": 8.99}, {"member": "monoclinic (P2₁/c), (100)", "r²SCAN+rVV10": 9.12, "one-shot HSE06": 9.86, "HSE06": 10.01}, {"member": "polar orthorhombic (Pca2₁), (001)", "note": "It has left its phase, as it was cut."}, {"member": "polar orthorhombic (Pca2₁), (010)", "note": "The bare film that its change counts from is only metastable, 0.37 J/m² over one that has left the phase, in r²SCAN+rVV10.", "r²SCAN+rVV10": 9.31, "one-shot HSE06": 10.06, "HSE06": 10.24}, {"member": "polar orthorhombic (Pca2₁), (100)", "note": "The bare film that its change counts from is only metastable, 0.03 J/m² over one that has left the phase, in r²SCAN+rVV10.", "r²SCAN+rVV10": 9.0, "one-shot HSE06": 9.75, "HSE06": 9.88}, {"member": "tetragonal (P4₂/nmc), (001)", "note": "The bare film that its change counts from is only metastable, 0.03 J/m² over one that has left the phase, in r²SCAN+rVV10.", "r²SCAN+rVV10": 8.34, "one-shot HSE06": 9.06, "HSE06": 9.13}, {"member": "tetragonal (P4₂/nmc), (110)", "note": "A film that we count as having left this phase is 0.06 J/m² lower in r²SCAN+rVV10. The bare film that its change counts from is only metastable, 0.54 J/m² over one that has left the phase, in r²SCAN+rVV10.", "r²SCAN+rVV10": 8.43, "one-shot HSE06": 9.16, "HSE06": 9.19}], "agreement": {"margin": 0.05, "all methods": {"on_each_member's_sign": {"agree": 8, "disagree": 0}, "on_each_pair's_order": {"agree": 28, "disagree": 0}}, "one-shot HSE06 against r²SCAN+rVV10": {"on_each_member's_sign": {"agree": 8, "disagree": 0}, "on_each_pair's_order": {"agree": 28, "disagree": 0}, "mean_difference": 0.739, "mean_absolute_difference_as_percent_of_the_mean_size": 8.4, "mean_absolute_difference_in_changes_between_members_as_percent_of_their_mean_size": 2.9}, "HSE06 against r²SCAN+rVV10": {"on_each_member's_sign": {"agree": 8, "disagree": 0}, "on_each_pair's_order": {"agree": 28, "disagree": 0}, "mean_difference": 0.849, "mean_absolute_difference_as_percent_of_the_mean_size": 9.6, "mean_absolute_difference_in_changes_between_members_as_percent_of_their_mean_size": 14.6}}}, {"quantity": "the energy of the change from the bare film, against free O2 at 0 K, in eV for each (O added as a peroxide)", "methods_and_checks": ["Single points, in VASP unless another code is named, on r²SCAN+rVV10 structures that the learned potential PET-MAD searched, at 0 K with static nuclei. One-shot HSE06 is HSE06's energy and levels on r²SCAN+rVV10's orbitals, without self-consistency. It hasn't been checked against measurements. A search with twice the effort, from another seed, found a lower form, by over 0.02 J/m², in 3 of 34 films with an ending or moved ions that keep their phase. The largest gain was 0.09 J/m², or 8% of their mean surface energy. The records give the forms so found, but a film with no such start may have missed as much."], "members": [{"member": "antipolar orthorhombic (Pbca), (100)", "note": "The bare film that its change counts from is only metastable, 0.33 J/m² over one that has left the phase, in r²SCAN+rVV10.", "r²SCAN+rVV10": 0.09, "r²SCAN": 0.181, "PBEsol": 0.048, "LDA": -0.224, "one-shot HSE06": 0.283, "HSE06": 0.273}, {"member": "monoclinic (P2₁/c), (001)", "r²SCAN+rVV10": 0.228, "r²SCAN": 0.328, "PBEsol": 0.147, "LDA": -0.147, "one-shot HSE06": 0.433, "HSE06": 0.42}, {"member": "monoclinic (P2₁/c), (010)", "r²SCAN+rVV10": -0.069, "r²SCAN": 0.053, "PBEsol": -0.115, "LDA": -0.442, "one-shot HSE06": 0.212, "HSE06": 0.199}, {"member": "monoclinic (P2₁/c), (100)", "r²SCAN+rVV10": 0.218, "r²SCAN": 0.309, "PBEsol": 0.172, "LDA": -0.094, "one-shot HSE06": 0.416, "HSE06": 0.405}, {"member": "polar orthorhombic (Pca2₁), (010)", "note": "The bare film that its change counts from is only metastable, 0.37 J/m² over one that has left the phase, in r²SCAN+rVV10.", "r²SCAN+rVV10": 0.078, "r²SCAN": 0.168, "PBEsol": 0.036, "LDA": -0.237, "one-shot HSE06": 0.268, "HSE06": 0.258}, {"member": "polar orthorhombic (Pca2₁), (100)", "note": "The bare film that its change counts from is only metastable, 0.03 J/m² over one that has left the phase, in r²SCAN+rVV10.", "r²SCAN+rVV10": 0.302, "r²SCAN": 0.407, "PBEsol": 0.215, "LDA": -0.086, "one-shot HSE06": 0.521, "HSE06": 0.508}, {"member": "tetragonal (P4₂/nmc), (001)", "note": "The bare film that its change counts from is only metastable, 0.03 J/m² over one that has left the phase, in r²SCAN+rVV10.", "r²SCAN+rVV10": 0.295, "r²SCAN": 0.431, "PBEsol": 0.219, "LDA": -0.171, "one-shot HSE06": 0.585, "HSE06": 0.57}, {"member": "tetragonal (P4₂/nmc), (110)", "note": "A film that we count as having left this phase is 0.06 J/m² lower in r²SCAN+rVV10. The bare film that its change counts from is only metastable, 0.54 J/m² over one that has left the phase, in r²SCAN+rVV10.", "r²SCAN+rVV10": -0.158, "r²SCAN": -0.014, "PBEsol": -0.143, "LDA": -0.522, "one-shot HSE06": 0.178, "HSE06": 0.164}], "agreement": {"margin": 0.03, "all methods": {"on_each_member's_sign": {"agree": 0, "disagree": 8}, "on_each_pair's_order": {"agree": 21, "disagree": 2, "too_close_to_tell": 5}}, "r²SCAN against r²SCAN+rVV10": {"on_each_member's_sign": {"agree": 6, "disagree": 1, "too_close_to_tell": 1}, "on_each_pair's_order": {"agree": 25, "disagree": 0, "too_close_to_tell": 3}, "mean_difference": 0.11, "mean_absolute_difference_as_percent_of_the_mean_size": 61.1, "mean_absolute_difference_in_changes_between_members_as_percent_of_their_mean_size": 12.5}, "PBEsol against r²SCAN+rVV10": {"on_each_member's_sign": {"agree": 8, "disagree": 0}, "on_each_pair's_order": {"agree": 24, "disagree": 0, "too_close_to_tell": 4}, "mean_difference": -0.0506, "mean_absolute_difference_as_percent_of_the_mean_size": 30.3, "mean_absolute_difference_in_changes_between_members_as_percent_of_their_mean_size": 18.0}, "LDA against r²SCAN+rVV10": {"on_each_member's_sign": {"agree": 2, "disagree": 6}, "on_each_pair's_order": {"agree": 22, "disagree": 1, "too_close_to_tell": 5}, "mean_difference": -0.363, "mean_absolute_difference_as_percent_of_the_mean_size": 202.2, "mean_absolute_difference_in_changes_between_members_as_percent_of_their_mean_size": 29.1}, "one-shot HSE06 against r²SCAN+rVV10": {"on_each_member's_sign": {"agree": 6, "disagree": 2}, "on_each_pair's_order": {"agree": 25, "disagree": 0, "too_close_to_tell": 3}, "mean_difference": 0.239, "mean_absolute_difference_as_percent_of_the_mean_size": 133.0, "mean_absolute_difference_in_changes_between_members_as_percent_of_their_mean_size": 31.5}, "HSE06 against r²SCAN+rVV10": {"on_each_member's_sign": {"agree": 6, "disagree": 2}, "on_each_pair's_order": {"agree": 25, "disagree": 0, "too_close_to_tell": 3}, "mean_difference": 0.227, "mean_absolute_difference_as_percent_of_the_mean_size": 126.1, "mean_absolute_difference_in_changes_between_members_as_percent_of_their_mean_size": 30.5}}}, {"quantity": "the mean surface stress, in N/m", "methods_and_checks": ["Single points, in VASP unless another code is named, on r²SCAN+rVV10 structures that the learned potential PET-MAD searched, at 0 K with static nuclei. One-shot HSE06 is HSE06's energy and levels on r²SCAN+rVV10's orbitals, without self-consistency. It hasn't been checked against measurements. A search with twice the effort, from another seed, found a lower form, by over 0.02 J/m², in 3 of 34 films with an ending or moved ions that keep their phase. The largest gain was 0.09 J/m², or 8% of their mean surface energy. The records give the forms so found, but a film with no such start may have missed as much."], "members": [{"member": "antipolar orthorhombic (Pbca), (100)", "note": "The bare film that its change counts from is only metastable, 0.33 J/m² over one that has left the phase, in r²SCAN+rVV10.", "r²SCAN+rVV10": -1.04}, {"member": "monoclinic (P2₁/c), (001)", "r²SCAN+rVV10": 0.92}, {"member": "monoclinic (P2₁/c), (010)", "r²SCAN+rVV10": 1.95}, {"member": "monoclinic (P2₁/c), (100)", "r²SCAN+rVV10": 0.9}, {"member": "polar orthorhombic (Pca2₁), (001)", "note": "It has left its phase, as it was cut."}, {"member": "polar orthorhombic (Pca2₁), (010)", "note": "The bare film that its change counts from is only metastable, 0.37 J/m² over one that has left the phase, in r²SCAN+rVV10.", "r²SCAN+rVV10": -0.9}, {"member": "polar orthorhombic (Pca2₁), (100)", "note": "The bare film that its change counts from is only metastable, 0.03 J/m² over one that has left the phase, in r²SCAN+rVV10.", "r²SCAN+rVV10": -1.48}, {"member": "tetragonal (P4₂/nmc), (001)", "note": "The bare film that its change counts from is only metastable, 0.03 J/m² over one that has left the phase, in r²SCAN+rVV10.", "r²SCAN+rVV10": -0.33}, {"member": "tetragonal (P4₂/nmc), (110)", "note": "A film that we count as having left this phase is 0.06 J/m² lower in r²SCAN+rVV10. The bare film that its change counts from is only metastable, 0.54 J/m² over one that has left the phase, in r²SCAN+rVV10.", "r²SCAN+rVV10": 7.66}]}, {"quantity": "the polar shift in the film's middle, as a percentage of the crystal's", "methods_and_checks": ["Single points, in VASP unless another code is named, on r²SCAN+rVV10 structures that the learned potential PET-MAD searched, at 0 K with static nuclei. One-shot HSE06 is HSE06's energy and levels on r²SCAN+rVV10's orbitals, without self-consistency. It hasn't been checked against measurements. A search with twice the effort, from another seed, found a lower form, by over 0.02 J/m², in 3 of 34 films with an ending or moved ions that keep their phase. The largest gain was 0.09 J/m², or 8% of their mean surface energy. The records give the forms so found, but a film with no such start may have missed as much."], "members": [{"member": "polar orthorhombic (Pca2₁), (001)", "note": "It has left its phase, as it was cut."}, {"member": "polar orthorhombic (Pca2₁), (010)", "note": "The bare film that its change counts from is only metastable, 0.37 J/m² over one that has left the phase, in r²SCAN+rVV10.", "r²SCAN+rVV10": 101.0}, {"member": "polar orthorhombic (Pca2₁), (100)", "note": "The bare film that its change counts from is only metastable, 0.03 J/m² over one that has left the phase, in r²SCAN+rVV10.", "r²SCAN+rVV10": 86.0}]}]}